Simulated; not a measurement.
{"material": "amorphous SiO₂/largely crystalline HfO₂ with an oxide layer of 50% Po and 50% Zr", "family": "dipole layers between amorphous silica and largely crystalline hafnia", "design": {"dopant": "Zr", "codopant": "Po", "share": 50}, "added_cations_1e14_per_cm2": {"Po": 3.63, "Zr": 3.63}, "method": "Learned potentials made this structure. NEP89 quenched the two films, and PET-MAD relaxed them, and then, with every mass set to 25 u, melted the middle of the stack at 5000 K, held it at 3200 K for 4.5 ps, cooled it to 1400 K in 9 ps and then to 100 K, and relaxed it. r²SCAN at 500 eV (PAW, Γ point, dipole correction) then relaxed it for up to 12 steps, towards 0.12 eV/Å. Atoms tagged 0 stayed where the potentials put them, and those tagged 2 moved as one body. The undoped stacks' and crystalline oxides' values were calculated beforehand in the DFT code, with the same PAW files. A threshold shift is the vacuum step of a blank, which is the same stack with a layer of HfO₂, less this stack's.", "check_against_measurements": "This method missed its check: for six elements, differences between mean shifts were 0.32 V off, where 0.25 was allowed and predicting no change gives 0.44. That supports a large change's direction, and not its size. The other quantities are unchecked. No measured shift was compared for Po. No measured shift was compared for Zr.", "limits": "There is no silicon channel, gate metal or fixed charge, and the layer was put at the interface by hand. The potentials have no explicit long-range electrostatics. PET-MAD's energies favour large dipoles more than r²SCAN's do, so it probably exaggerates differences between layers. The slab's free faces can set its gap. The melt's height is fixed by an assumed volume for each oxide, which the added thickness mostly repeats.", "note": "This is one small glass. Its step scatters from glass to glass by 0.6 to 1.2 V, depending on the layer, so only the mean of many is a prediction. A state's shares are as the DFT code divides it among the atoms, and another division would give other shares.", "zero_of_the_shifts": "The blank only adds HfO₂ to HfO₂, which should shift nothing, yet its vacuum step lies 0.26 ± 0.05 V from that of the stack with no layer, for an unknown cause. So the zero of these shifts is unsure by about that much, and those from the blank were mostly more negative than the measured ones.", "threshold_shift_of_all_cells_V": {"mean": -0.656, "standard_error": 0.065, "cells": 125, "mean_from_the_stack_with_no_layer": -0.385}, "r2SCAN": {"vacuum_step_hafnia_less_silica_eV": -0.212, "slab_gap_eV": 3.106, "highest_filled_state_shares": {"O": 0.95, "Si": 0.0, "Hf": 0.05, "Po": 0.0, "Zr": 0.0}, "lowest_empty_state_shares": {"O": 0.45, "Si": 0.03, "Hf": 0.0, "Po": 0.52, "Zr": 0.0}, "threshold_shift_V": -0.795, "largest_force_left_eV_per_angstrom": 0.29, "dopants": {"Po": {"effective_coordination_number": 3.67, "oxygen_bond_angstrom": 2.067, "share_of_its_oxygens_on_Si": 0.53, "share_of_its_oxygens_on_Hf": 0.27}, "Zr": {"effective_coordination_number": 5.43, "oxygen_bond_angstrom": 2.093, "share_of_its_oxygens_on_Si": 0.1, "share_of_its_oxygens_on_Hf": 0.8}}, "Si_O_Si_bridges": 41, "oxygens_on_one_Si": 14, "O_O_bonds": 0}, "structure_from_the_learned_potentials": {"cell_angstrom": [10.5, 10.5, 29.0], "elements": "O Si O Si O O O O O O Si O Si O O O O Si O Si O O O Si O O Si O O O O Si Si Si O O Si O Si O O O O O O O Si Si Si O Si O Si Si O Si O O O O Si O Si Si O O O O O O Si O O Hf O O Hf Hf Hf Hf O Hf O O Hf O Hf Hf Hf Hf O Hf O O O Hf O O Hf Hf O O O O O O O O O O O Hf Hf O O O O O Hf O Hf Hf O Hf Hf O O O Hf O O O O O O O Hf O O O O O O O O O O O O Po O O Zr O Po Po O Po O Zr O O Zr O O O Zr O", "tags": "011100111010010010100100011001100000111000110001110100000111101111111011211212222112122221111221122112222122121211212221211211122221121111121211111111111111111111111111", "positions_angstrom": [[3.092, 1.121, 7.418], [0.863, 9.184, 10.442], [8.421, 0.966, 12.509], [9.374, 10.109, 12.81], [2.183, 6.984, 5.626], [3.866, 6.94, 7.667], [2.064, 2.114, 9.597], [10.274, 8.162, 9.787], [2.348, 10.286, 14.925], [9.058, 6.115, 8.336], [4.918, 3.633, 12.592], [5.565, 9.463, 7.259], [1.804, 0.98, 8.383], [0.223, 5.615, 10.235], [3.583, 2.873, 5.604], [0.832, 9.074, 6.265], [8.268, 0.884, 9.726], [8.568, 6.41, 6.825], [1.573, 10.127, 9.332], [7.041, 9.083, 7.821], [3.903, 4.361, 7.9], [9.874, 2.999, 14.957], [1.005, 6.893, 7.938], [4.42, 4.039, 6.386], [9.868, 6.897, 5.936], [0.049, 9.907, 11.675], [7.638, 5.594, 12.219], [9.535, 0.22, 5.257], [8.294, 2.97, 7.886], [10.273, 5.605, 15.508], [2.841, 2.308, 15.627], [8.001, 0.454, 5.79], [0.483, 0.132, 5.992], [3.167, 1.306, 5.812], [6.786, 10.088, 5.052], [8.024, 4.979, 6.202], [3.35, 7.188, 11.096], [7.276, 6.676, 11.054], [7.774, 7.906, 14.077], [7.524, 7.674, 7.067], [7.779, 2.079, 5.611], [0.487, 0.898, 7.438], [6.849, 8.581, 9.355], [1.098, 3.62, 11.625], [7.997, 10.326, 7.319], [5.934, 3.531, 6.593], [3.774, 6.914, 6.022], [8.371, 2.48, 9.408], [2.327, 2.557, 11.203], [4.2, 4.186, 13.945], [7.532, 3.424, 6.535], [4.77, 7.929, 10.723], [3.947, 5.738, 8.774], [5.308, 9.598, 5.662], [4.627, 8.132, 5.311], [0.841, 7.464, 6.414], [4.285, 0.281, 5.245], [6.122, 4.901, 12.538], [9.978, 10.431, 14.281], [3.813, 3.395, 11.389], [9.688, 4.212, 16.061], [4.343, 5.45, 5.558], [10.379, 6.691, 9.1], [6.13, 7.269, 10.071], [5.526, 5.98, 9.268], [8.909, 4.631, 11.867], [3.558, 6.652, 12.59], [2.994, 6.004, 10.031], [2.356, 1.352, 12.259], [1.712, 0.873, 5.18], [10.249, 4.254, 10.971], [7.043, 2.903, 10.347], [3.741, 3.171, 21.942], [9.6, 9.874, 16.402], [5.842, 2.296, 12.77], [8.942, 8.417, 23.896], [3.979, 6.751, 19.827], [10.239, 3.166, 23.524], [2.327, 8.419, 22.424], [4.991, 3.167, 23.526], [6.462, 10.167, 22.134], [1.289, 8.404, 18.686], [2.636, 1.414, 20.277], [8.991, 6.666, 21.939], [9.164, 10.15, 19.811], [8.941, 1.419, 23.896], [10.238, 6.666, 23.524], [10.24, 10.166, 23.525], [7.576, 1.417, 22.421], [1.373, 4.993, 18.478], [0.7, 8.486, 16.58], [6.501, 5.022, 18.625], [5.603, 10.169, 18.167], [8.991, 10.166, 21.939], [3.693, 8.42, 23.9], [1.412, 1.28, 18.301], [10.332, 8.368, 20.121], [3.692, 4.923, 23.9], [2.326, 4.92, 22.425], [4.879, 6.282, 14.275], [1.113, 7.775, 13.874], [0.883, 4.917, 23.947], [3.692, 1.42, 23.899], [8.942, 4.918, 23.897], [1.214, 6.669, 22.136], [10.346, 4.779, 19.957], [8.992, 3.167, 21.938], [6.135, 8.416, 23.944], [0.104, 10.105, 18.352], [6.464, 3.166, 22.136], [8.447, 8.46, 15.429], [4.99, 10.166, 23.526], [4.068, 10.266, 19.781], [7.797, 8.476, 20.297], [6.134, 1.416, 23.947], [3.404, 7.468, 15.099], [1.213, 3.167, 22.137], [1.213, 10.169, 22.136], [7.577, 4.917, 22.421], [7.548, 3.172, 18.456], [2.326, 1.418, 22.425], [9.271, 6.579, 19.802], [8.255, 9.585, 18.038], [7.576, 8.417, 22.421], [3.856, 3.206, 19.817], [2.566, 4.95, 20.22], [7.937, 1.302, 20.255], [3.741, 10.168, 21.941], [4.99, 6.666, 23.525], [6.462, 6.666, 22.134], [3.742, 6.67, 21.94], [7.8, 4.94, 20.29], [0.562, 1.008, 16.435], [0.884, 8.417, 23.948], [7.862, 6.606, 18.356], [5.11, 1.584, 19.679], [9.073, 3.144, 19.796], [5.108, 4.937, 20.09], [2.662, 10.157, 18.332], [0.884, 1.416, 23.948], [5.376, 6.746, 18.31], [6.134, 4.916, 23.946], [2.598, 8.443, 20.317], [5.112, 8.502, 20.079], [2.119, 8.286, 11.074], [10.413, 1.667, 19.602], [8.308, 8.888, 12.849], [2.325, 5.097, 16.455], [2.609, 6.799, 18.348], [1.329, 1.559, 14.515], [0.168, 6.646, 18.285], [8.071, 1.046, 16.454], [6.301, 1.634, 17.913], [2.415, 3.116, 18.317], [7.677, 2.41, 14.98], [2.787, 8.844, 13.619], [4.992, 3.522, 18.014], [6.785, 1.061, 11.257], [10.29, 3.86, 17.541], [6.604, 8.386, 18.625], [5.795, 2.294, 16.027], [9.735, 3.124, 9.942], [1.307, 6.818, 15.68], [5.273, 5.39, 15.937], [8.016, 4.176, 16.046], [8.115, 6.375, 13.555], [3.968, 3.831, 16.186], [6.143, 7.818, 14.121]]}, "structure_after_r2SCAN": {"cell_angstrom": [10.5, 10.5, 29.0], "elements": "O Si O Si O O O O O O Si O Si O O O O Si O Si O O O Si O O Si O O O O Si Si Si O O Si O Si O O O O O O O Si Si Si O Si O Si Si O Si O O O O Si O Si Si O O O O O O Si O O Hf O O Hf Hf Hf Hf O Hf O O Hf O Hf Hf Hf Hf O Hf O O O Hf O O Hf Hf O O O O O O O O O O O Hf Hf O O O O O Hf O Hf Hf O Hf Hf O O O Hf O O O O O O O Hf O O O O O O O O O O O O Po O O Zr O Po Po O Po O Zr O O Zr O O O Zr O", "tags": "011100111010010010100100011001100000111000110001110100000111101111111011211212222112122221111221122112222122121211212221211211122221121111121211111111111111111111111111", "positions_angstrom": [[3.092, 1.121, 7.418], [0.865, 9.18, 10.419], [8.247, 0.931, 12.351], [9.236, 10.104, 12.632], [2.183, 6.984, 5.626], [3.866, 6.94, 7.667], [2.047, 2.15, 9.532], [10.3, 8.112, 9.803], [2.205, 10.35, 14.775], [9.058, 6.115, 8.336], [4.903, 3.657, 12.495], [5.565, 9.463, 7.259], [1.804, 0.98, 8.383], [0.239, 5.528, 10.182], [3.583, 2.873, 5.604], [0.832, 9.074, 6.265], [8.165, 0.843, 9.655], [8.568, 6.41, 6.825], [1.583, 10.123, 9.31], [7.041, 9.083, 7.821], [3.903, 4.361, 7.9], [9.895, 3.119, 14.605], [1.005, 6.893, 7.938], [4.42, 4.039, 6.386], [9.868, 6.897, 5.936], [-0.017, 9.95, 11.568], [7.618, 5.559, 12.127], [9.535, 0.22, 5.257], [8.294, 2.97, 7.886], [10.218, 5.738, 15.261], [2.679, 2.386, 15.25], [8.001, 0.454, 5.79], [0.483, 0.132, 5.992], [3.167, 1.306, 5.812], [6.786, 10.088, 5.052], [8.024, 4.979, 6.202], [3.349, 7.198, 11.098], [7.3, 6.655, 10.968], [7.68, 7.902, 13.902], [7.524, 7.674, 7.067], [7.779, 2.079, 5.611], [0.487, 0.898, 7.438], [6.834, 8.598, 9.352], [1.079, 3.557, 11.621], [7.997, 10.326, 7.319], [5.934, 3.531, 6.593], [3.774, 6.914, 6.022], [8.342, 2.438, 9.391], [2.333, 2.547, 11.138], [4.228, 4.26, 13.853], [7.532, 3.424, 6.535], [4.775, 7.931, 10.713], [3.947, 5.738, 8.774], [5.308, 9.598, 5.662], [4.627, 8.132, 5.311], [0.841, 7.464, 6.414], [4.285, 0.281, 5.245], [6.136, 4.829, 12.377], [9.814, 10.469, 14.089], [3.777, 3.436, 11.309], [9.625, 4.302, 15.7], [4.343, 5.45, 5.558], [10.389, 6.653, 9.099], [6.125, 7.272, 10.049], [5.522, 5.978, 9.253], [8.899, 4.601, 11.81], [3.57, 6.655, 12.579], [2.991, 6.023, 10.021], [2.4, 1.298, 12.116], [1.712, 0.873, 5.18], [10.239, 4.191, 10.948], [7.002, 2.897, 10.289], [3.426, 3.33, 21.594], [9.403, 9.992, 16.157], [5.731, 2.256, 12.668], [8.627, 8.577, 23.549], [3.698, 6.913, 19.47], [9.924, 3.326, 23.177], [2.013, 8.578, 22.076], [4.676, 3.326, 23.179], [6.147, 10.326, 21.787], [1.001, 8.554, 18.392], [2.315, 1.582, 19.937], [8.676, 6.825, 21.591], [8.88, 10.287, 19.487], [8.627, 1.579, 23.549], [9.924, 6.825, 23.177], [9.925, 10.325, 23.178], [7.261, 1.576, 22.073], [1.105, 5.125, 18.179], [0.518, 8.635, 16.317], [6.184, 5.221, 18.096], [5.31, 10.333, 17.895], [8.676, 10.325, 21.592], [3.378, 8.579, 23.552], [1.131, 1.448, 18.076], [10.03, 8.505, 19.798], [3.377, 5.083, 23.553], [2.011, 5.079, 22.077], [4.78, 6.33, 14.303], [1.176, 7.843, 13.687], [0.568, 5.076, 23.599], [3.377, 1.579, 23.552], [8.627, 5.078, 23.55], [0.899, 6.828, 21.788], [10.075, 4.929, 19.623], [8.678, 3.326, 21.591], [5.82, 8.575, 23.597], [-0.156, 10.269, 18.088], [6.149, 3.326, 21.788], [8.296, 8.514, 15.237], [4.675, 10.325, 23.178], [3.783, 10.389, 19.472], [7.51, 8.616, 19.972], [5.82, 1.576, 23.6], [3.407, 7.61, 15.074], [0.898, 3.326, 21.79], [0.898, 10.328, 21.789], [7.262, 5.076, 22.074], [7.346, 3.429, 18.048], [2.011, 1.578, 22.078], [8.948, 6.724, 19.454], [7.989, 9.705, 17.74], [7.261, 8.577, 22.074], [3.602, 3.346, 19.509], [2.274, 5.09, 19.885], [7.544, 1.438, 19.744], [3.426, 10.327, 21.594], [4.675, 6.825, 23.177], [6.148, 6.826, 21.787], [3.427, 6.829, 21.593], [7.51, 5.118, 19.929], [0.396, 1.132, 16.171], [0.569, 8.576, 23.601], [7.557, 6.779, 17.986], [4.829, 1.69, 19.529], [8.785, 3.365, 19.449], [4.801, 5.115, 19.607], [2.376, 10.311, 18.039], [0.569, 1.576, 23.601], [5.052, 6.995, 17.932], [5.82, 5.075, 23.599], [2.323, 8.579, 19.976], [4.834, 8.642, 19.789], [2.146, 8.329, 11.061], [10.083, 1.827, 19.334], [8.204, 8.855, 12.646], [2.272, 5.184, 16.135], [2.312, 6.944, 17.955], [1.118, 1.588, 14.276], [-0.111, 6.769, 17.968], [8.023, 1.184, 16.257], [6.148, 1.747, 17.886], [2.228, 3.252, 17.949], [7.494, 2.483, 14.826], [2.828, 8.955, 13.563], [4.789, 3.45, 17.782], [6.65, 1.069, 11.124], [10.151, 3.93, 17.21], [6.31, 8.556, 18.316], [5.704, 2.333, 15.821], [9.718, 3.031, 9.955], [1.237, 6.942, 15.519], [5.275, 5.354, 15.954], [7.963, 4.302, 15.66], [8.045, 6.366, 13.458], [3.764, 3.786, 16.001], [6.043, 7.808, 13.95]]}, "run_times": ["melt and quench of 2 cells with the learned potential PET-MAD, 64 runs (168 atoms): 2,238 to 5,325 s each on 4 vCPUs (AMD EPYC, Intel Xeon).", "r²SCAN relaxation, 127 runs (168 atoms): 553 to 5,381 s each on 16 vCPUs (AMD EPYC, Intel Xeon).", "HSE06 single point, 4 runs (168 atoms): 785 to 1,457 s each on 16 vCPUs (AMD EPYC, Intel Xeon)."]}